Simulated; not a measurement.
{"formula": "LaTa3O9", "space_group": "Pnma", "property": "point defect", "of": {"defect": "interstitial H"}, "method": {"name": "r²SCAN supercell at one k-point, searched from several starting structures in PBEsol, corrected for its size, and set against HSE06's band edges", "program": "VASP 6.6.1, with our DFT code for the band edges and the permittivity, and pydefect 0.10.1 for the correction", "known_error": "Hydrogen's levels were 0.07 eV from measured ones on average in eight semiconductors, though in wide gaps it came out deep where a shallow state is also seen; formation energies were 0.5 eV off for Schottky and Frenkel pairs, nearly all in halides, and a like calculation of neutral oxygen vacancies was 0.8 eV off."}, "notes": ["Only its likeliest places were calculated, so a lower one may have been missed. Only the nearest neighbours are listed, so longer bonds may be left out. In such a compound of Ta, HSE06's gap may be too wide as well as too narrow, and the levels' depths err with it. The edges' error also passes into the formation energies of charged states, and of those with a shallow or localised carrier.", "The remaining notes are on the crystal's structure and ground state.", "In a wide-gap oxide of Ti, V, Nb, Ta, Mo or W, the gap in r²SCAN is typically 0 to 15% below the measured edge of absorption, by our tests."], "caution": "Some of these results are doubtful; see the notes after them.", "values": {"host_band_gap_eV": 4.29, "stable_charges": [1, -1], "transition_levels": [{"charges": "+1/-1", "above_valence_band_eV": 3.58, "below_conduction_band_eV": 0.71}], "formation_energy_with_fermi_level_at_valence_band_top_eV": {"+1": -2.14, "-1": 5.03}, "formation_energy_with_fermi_level_in_mid_gap_eV": 0.01, "growth_for_these_energies": {"favours_the_defect": "most", "chemical_potentials_from_elements_at_0_K_eV": {"H": -0.71}, "in_equilibrium_with": ["H₂ gas at 1000 K and 1 bar"]}}, "structure": {"cell": {"a": 6.589, "b": 7.685, "c": 12.528}, "sites": [["La", "4c", 0.0486, 0.25, 0.5231], ["Ta", "4a", 0, 0, 0], ["Ta", "8d", 0.2188, 0.0022, 0.2836], ["O", "4c", 0.1918, 0.25, 0.3186], ["O", "4c", 0.2938, 0.25, 0.7959], ["O", "4c", 0.4364, 0.25, 0.5204], ["O", "8d", 0.0271, 0.0327, 0.1565], ["O", "8d", 0.0899, 0.017, 0.6657], ["O", "8d", 0.2165, 0.5278, 0.4568]], "relaxed_in": "r²SCAN", "starting_structure": "a measured one from the Crystallography Open Database"}, "ground_state": {"method": "r²SCAN", "program": "our DFT code", "energy_above_hull_meV_per_atom": 0, "magnetic_order": "none"}, "notes_on_the_results": {"notes": ["Charges from +1 to −1 were calculated, in a supercell of 104 atoms whose images lie 10.1 Å apart. There, at one mean-value k-point, away from Γ, VASP relaxed eleven defect structures with PBEsol, and then, with r²SCAN, the best at each charge that the defect held. A relaxation stops, often at its first step in the second functional, once it is predicted to gain under 4 meV more in the first or 8 meV in the second, and that gain is counted. One that runs out of steps may have up to 50 meV left. The size correction (after Kumagai and Oba) uses a static permittivity taken as 30 to over 200 by axis. In our DFT code's perturbation theory with r²SCAN a polar vibration is too near zero in frequency to fix the permittivity, and that vibration is taken as real and very soft.", "Aligned by the mean electrostatic potential, HSE06's valence-band top lies 0.69 eV below r²SCAN's, and its conduction-band bottom 0.33 eV above r²SCAN's, whose gap is 3.28 eV with the supercell's settings. These values leave out spin–orbit coupling, which narrows the ground state's gap by 0.03 eV. Unless it is said below, a deep level stays put while those edges move, so its depth changes by that edge's shift.", "The level (+1/−1) takes more than one electron at once (negative U), and there the charge 0 lies 0.56 eV higher with its electron self-trapped (and its self-interaction taken out).", "At a charge of +1, it has 1 O at 0.99 Å. At a charge of −1, it has 1 Ta at 1.80 Å and 1 La at 2.48 Å.", "These further numbers aren't settled. The distortion that traps the electron costs 0.44 eV, so that its light would peak at 3.71 eV.", "With the Fermi level at the valence-band top, the formation energy is 2.01 eV at a charge of 0. By these runs that charge is never stable.", "H₂ is taken as no richer than at 1000 K and 1 bar, and all else is at 0 K. Steam and hydrogen's other gaseous compounds are counted only as solids at 0 K, so in a crystal that hydrogen reduces easily the true formation energy is higher. With the Fermi level less than 2.14 eV above the valence-band top its energy is below zero, so it would form until it had pushed the Fermi level back.", "Another form of this crystal is 4 meV per atom lower, so this one may be unstable to a distortion that this supercell can't hold."]}, "run_times": {"this_property": ["Our DFT code, r²SCAN single point (52 atoms, 18 k-points): 13 s on 16 vCPUs (AMD EPYC).", "Our DFT code, HSE06 single point (52 atoms, 8 k-points): 3.9 min on 16 vCPUs (AMD EPYC).", "Our DFT code, r²SCAN single point with band energies (52 atoms, 32 k-points, bands at 4 k-points): 14 s on 16 vCPUs (AMD EPYC).", "Our DFT code, r²SCAN DFPT Γ-point phonons, permittivity and Born charges with their ground state (52 atoms, 18 k-points, further k-points of its own for the field's response): 5.3 min on 16 vCPUs (AMD EPYC).", "Our DFT code, r²SCAN DFPT Γ-point phonons with their ground state (52 atoms, 72 k-points): 11 min on 16 vCPUs (AMD EPYC).", "pydefect, finite-size charge corrections, 16 runs: 3 to 5 s each on 4 vCPUs (AMD EPYC), summing to 61 s.", "Its runs, timed or not, include those on the perfect crystal, and any on an element, but not those behind its hull of competing phases."]}}